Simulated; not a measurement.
{"step": "Al(CH3)Cl2* → AlCl2* + CH3*", "face": "RhAl(110)", "about": "Part of a network of reactions for the thermal atomic layer deposition of RhAl on itself. The slab was cut from the crystal at rev-vdW-DF2's lattice (a = 2.990 Å), and is 6.4 Å thick, with its lowest 50% of atoms held and Al and Rh outermost. In rev-vdW-DF2 it had the lowest surface energy of 8 endings of 5 low-index faces that aren't polar, each in its smallest cell, at chemical potentials midway between those of the film's equilibria with its two neighbouring solids. In rev-vdW-DF2's tests of this slab with Cl, CO and an adatom, a finer k-mesh than the energies' moved an energy of adsorption by up to 0.04 eV (2.3%), a wider cell (where the site was the same) by 0.009 eV (0.5%), and more held layers by 0.06 eV (3.7%), where the percentages are of those energies' mean size.", "method": "Plane-wave PAW DFT in our DFT code. rev-vdW-DF2 made the structures and vibrations, from starts that learned potentials proposed, and r²SCAN+rVV10, optB88-vdW and RPBE are single points on those structures. optB88-vdW is close kin to rev-vdW-DF2, so their agreement shows little, and RPBE has no dispersion, so it binds large fragments too weakly. A star marks what is adsorbed. Each fragment is alone in its cell on a clean face, where a film that grows is crowded and rough. Energies are electronic, with no zero-point energy unless they say so. The slab is Al32Rh32, with its lowest 32 atoms held, in a cell of 1.01 nm² by 22.5 Å, with a dipole correction. Its k-mesh is 2×2 shifted for structures and 3×3 for energies, which are extrapolated from a Gaussian smearing of 0.2 eV. Each energy had a search for lower electronic states. rev-vdW-DF2's also tested for a magnet, and the other methods have spin only where it found one. Wavenumbers are with the slab held still, so by the reduced mass the stretch of a bond to one of its atoms is too low, by up to about half where that atom is much the lighter. Reactants and products are each at their lowest found, and apart, from runs that aren't among those timed here. Free molecules and solids were relaxed in rev-vdW-DF2 too, in cells and meshes of their own, and each method has one cutoff for them and the slab. Atoms count as bonded within 1.22 times the sum of their covalent radii plus 0.1 Å, and hollows of different stacking aren't told apart.", "search": "The learned potential PET-MAD began 18 scans and 40 guesses with the bonds half made, and refined the lowest, which it also tried at 24 other places. Another learned potential climbed from 32 copies of the lowest tops. DFT tried 3 of the lowest paths, and a lower one may exist. Moves between sites and conformers are taken to be faster than the step. One calculator jumped between all these structures, which is the likely cause of any warning on its trajectory's energy.", "known_errors": ["Against 15 barriers of small molecules on Ru, Rh, Ir and NiAl, derived from measurements (three are those of functionals that match molecular beams, one of them RPBE), the mean absolute error was 0.41 eV (46% of the mean size) in rev-vdW-DF2, 0.50 (55%) in r²SCAN+rVV10, 0.35 (39%) in optB88-vdW and 0.16 (18%) in RPBE. On average rev-vdW-DF2 put the 7 from the gas 0.56 eV (77%) too low, the 5 splittings on the surface 0.29 eV (31%) too low and the 3 recombinations 0.28 eV (22%) too high. In rev-vdW-DF2, 29 differences between them of over 0.2 eV (0.87 on average) were 58% off, and 86% had the right sign. So rev-vdW-DF2 missed our pass mark (0.2 eV and 25%, with differences under 50% off and 85% right in sign). RPBE met it. Trends between faces are barely tested. No measured case had a halogen, a precursor or a large ligand, or was on Mo or a silicide.", "In all 26 whole reactions that were checked against tabulated enthalpies (of metal halides, carbonyls and RuO₄), all four methods put the way from the gaseous precursor to the film too far uphill, by a mean 1.6 to 1.9 eV a molecule (47% to 57% of the mean size). Their spread doesn't show this error, and how it's shared among the steps is unknown.", "A random 162 steps were searched again on PET-MAD alone, about three times as hard and from another seed. In rev-vdW-DF2 its top was over 0.1 eV lower (about 14% of a typical barrier) in 24, and that much higher in 11. Only 10 of the lower ones were converged saddles that lead to the products, and those were at most 0.5 eV lower.", "As a test of the program alone, VASP made r²SCAN+rVV10 single points on the same structures for 1099 steps of smaller fragments without spin. Its barriers differed from our DFT code's by a mean 0.004 eV (0.6% of their mean size), and by at most 0.03."], "outcome": "The top is a saddle that was converged on DFT's forces, with a negative curvature along its mode. DFT relaxations from its two sides gave the structures before and after it. Those could stop at 0.05 eV/Å, so either may be a shelf and no true minimum.", "top_above_the_reactants_eV": {"rev-vdW-DF2": 0.26, "r²SCAN+rVV10": 0.29, "optB88-vdW": 0.3, "RPBE": 0.26, "range": "0.04 eV, 14% of their mean size (0.04 eV without RPBE)"}, "top_above_the_free_molecule_eV": {"rev-vdW-DF2": -1.56, "r²SCAN+rVV10": -1.78, "optB88-vdW": -1.5, "RPBE": -0.5, "range": "1.28 eV, 96% of their mean size (0.28 eV without RPBE)", "signs": "agree"}, "reaction_energy_eV": {"rev-vdW-DF2": 0.06, "r²SCAN+rVV10": 0.04, "optB88-vdW": 0.12, "RPBE": 0.04, "range": "0.08 eV, of values near zero (0.08 eV without RPBE)", "signs": "agree"}, "rates": {"about": "By transition-state theory, at kT/h over the highest in free energy of the top and the two sides, with no tunnelling, diffusion or count of equivalent paths. Where two fragments meet, a constant is per site, and is to be multiplied by both coverages. The adsorbate's atoms vibrate harmonically on a rigid slab, with imaginary modes and those under 50 cm⁻¹ raised to that, which understates the entropy of what is loosely bound.", "°C": [200, 300, 400], "forward": {"rev-vdW-DF2_zero_point_change_to_the_top_eV": 0.0, "rev-vdW-DF2_prefactor_over_the_top_at_300_°C_per_s": "5.9e+11", "log10_rate_constant_per_s": {"rev-vdW-DF2": [9.0, 9.5, 9.8], "r²SCAN+rVV10": [8.7, 9.2, 9.6], "optB88-vdW": [8.6, 9.2, 9.5], "RPBE": [9.0, 9.5, 9.8], "range": [0.4, 0.3, 0.3], "range_without_RPBE": [0.4, 0.3, 0.3]}}, "backward": {"rev-vdW-DF2_zero_point_change_to_the_top_eV": 0.03, "rev-vdW-DF2_prefactor_over_the_top_at_300_°C_per_s": "2.0e+12", "log10_rate_constant_per_s": {"rev-vdW-DF2": [9.8, 10.3, 10.6], "r²SCAN+rVV10": [9.3, 9.8, 10.2], "optB88-vdW": [10.1, 10.5, 10.8], "RPBE": [9.7, 10.1, 10.5], "range": [0.8, 0.7, 0.6], "range_without_RPBE": [0.8, 0.7, 0.6]}}, "from_the_gas": {"about": "Of an ideal gas that is trapped at every collision, and then either leaves or takes this step, on 15 sites a nm².", "collisions_per_site_and_s_at_10_Pa": [7600.0, 6900.0, 6400.0], "log10_chance_per_collision": {"rev-vdW-DF2": [0.0, 0.0, 0.0], "r²SCAN+rVV10": [0.0, 0.0, 0.0], "optB88-vdW": [0.0, 0.0, 0.0], "RPBE": [-0.5, -1.2, -1.7], "range": [0.5, 1.2, 1.7], "range_without_RPBE": [0.0, 0.0, 0.0]}}}, "in_rev-vdW-DF2": {"apart": {"Al(CH3)Cl2*": "Al to 1 Al and 1 Rh; Cl to 1 Rh; Cl to 1 Al and 1 Rh", "AlCl2*": "Al to 2 Al and 2 Rh; Cl to 1 Al", "CH3*": "C to 1 Al and 2 Rh"}, "along_the_path": {"before": {"eV_against_the_top_on_the_structures_mesh": -0.02, "parting_Al1–C2_Å": 2.27, "bonded": "Al to 2 Al and 2 Rh; C to 1 Rh; Cl to 1 Al"}, "top": {"eV_against_the_top_on_the_structures_mesh": 0.0, "parting_Al1–C2_Å": 2.54, "bonded": "Al to 2 Al and 2 Rh; C to 1 Rh; Cl to 1 Al"}, "after": {"eV_against_the_top_on_the_structures_mesh": -0.05, "parting_Al1–C2_Å": 3.06, "bonded": "Al to 2 Al and 2 Rh; C to 2 Rh; H to 1 Rh; Cl to 1 Al"}}, "at_the_top": {"bonds_to_the_slab_Å": {"Al1–Rh(s)": [2.47, 2.56], "Al1–Al(s)": [2.82, 3.0], "C2–Rh(s)": [2.23], "Cl7–Al(s)": [2.59]}, "own_bonds_Å": {"Al1–C2": 2.54, "C2–H3": 1.11, "C2–H4": 1.1, "C2–H5": 1.1, "Al1–Cl6": 2.13, "Al1–Cl7": 2.25}, "bader_charge_e": 0.16, "bader_charges_e": {"Al1": 2.08, "C2": -0.34, "H3": 0.01, "H4": 0.02, "H5": 0.02, "Cl6": -0.8, "Cl7": -0.83}, "work_function_eV": {"clean": 5.05, "with_it": 5.43}, "d_band_centre_of_the_bonded_atoms_when_clean_eV": -1.61, "largest_move_of_a_slab_atom_Å": 0.24, "wavenumbers_cm-1": "68i 40 73 85 110 129 140 164 217 227 370 373 514 647 720 1190 1385 1410 2826 2928 3016", "structure_Å": "Al1 0.00 0.00 1.95; C2 1.28 2.19 2.12; H3 2.06 2.97 2.07; H4 0.40 2.65 2.60; H5 1.71 1.45 2.82; Cl6 -1.29 0.50 3.57; Cl7 1.73 -1.24 2.67; Al(s) -1.75 1.41 -0.04; Al(s) 1.81 -1.11 0.09; Rh(s) 0.92 1.45 0.04; Rh(s) -0.81 -1.02 -0.15"}}, "notes": ["No barrier was sought between the gas and its adsorbed state."], "run_times": ["a search for a fragment's poses with the learned potential PET-MAD (71 atoms): 336 s on 16 vCPUs (AMD EPYC).", "a search for a step's saddles with the learned potential PET-MAD (71 atoms): 1,129 s on 16 vCPUs (AMD EPYC).", "rev-vdW-DF2 search for a saddle and its ends in our DFT code, with the learned potential PET-MAD choosing the steps, 2 runs (71 atoms): 457 to 2,075 s each on 16 vCPUs (Intel Xeon).", "rev-vdW-DF2 relaxation of a slab in our DFT code (64 atoms): 21 s on 16 vCPUs (AMD EPYC).", "rev-vdW-DF2 single point on a slab in our DFT code, with a search for lower electronic states, 3 runs (64 to 71 atoms): 12 to 655 s each on 16 vCPUs (AMD EPYC, Intel Xeon).", "r²SCAN+rVV10 single point on a slab in our DFT code, with a search for lower electronic states, 2 runs (64 to 71 atoms): 55 to 124 s each on 16 vCPUs (AMD EPYC).", "optB88-vdW single point on a slab in our DFT code, with a search for lower electronic states, 2 runs (64 to 71 atoms): 19 to 48 s each on 16 vCPUs (AMD EPYC).", "RPBE single point on a slab in our DFT code, with a search for lower electronic states, 2 runs (64 to 71 atoms): 16 to 50 s each on 16 vCPUs (AMD EPYC, Intel Xeon).", "searches for saddles and their ends with a learned potential, and not DFT (71 atoms): 24 s on one shared H100.", "rev-vdW-DF2 force constants of an adsorbate by finite differences in our DFT code, 2 runs (71 atoms): 143 to 316 s each on 16 vCPUs (AMD EPYC, Intel Xeon)."]}